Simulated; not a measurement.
{"material": "Fm-3m Al(100) on P4/nmm PaAs₂(001)", "family": "joints between two conductors", "design": {"substrate": "PaAs2", "film": "Al", "fit": 1}, "method": "One abrupt interface between two stoichiometric slabs in vacuum, at 0 K, with the film strained to the substrate. Indices are on the axes of each space group's standard setting. Each crystal was relaxed beforehand in r²SCAN+rVV10 in VASP. The learned potential PET-MAD ranked its faces and endings, and with D3 chose the arrangement, and but for magnetic metals and some other magnets set the film's thinning and inner displacements and each slab's far face, which DFT holds as they are. r²SCAN+rVV10 in our DFT code (PAW, 480 eV, dipole correction) relaxed up to 6 Å on each side of the interface, and the same atoms of each slab alone, for up to three pairs of endings. The values are those of the pair with the highest work of separation less the cost of its two cuts, which is the potential's less what the bare slabs gain in DFT.", "check_against_measurements": {"summary": "The works were compared with published values for 30 pairs. The 6 pairs of solid elements, whose values rest on estimated surface energies, were 0.27 J/m² off (root mean square), but the 24 of a metal on a carbide, nitride or boride, mostly measured as liquid drops and then raised by 28% (the median by which the solid metals' calculated surface energies exceed their liquids' measured surface tensions), were 1.3 J/m² too high on average, and their differences hardly beat predicting none (1.15 against 1.26 J/m²). The work functions of 41 faces, nearly all of elements, were 0.31 eV off, and 0.11 eV too low on average. Works between other compounds, and the distance, are unchecked. About a fifth of the library was added after this comparison: most of its magnets, ordered alloys and semimetals, every crystal of over 24 atoms, and those with Pr, Nd or a noble gas.", "properties": {"work of separation": {"bar": "missed, with an error in a change of 1.18 J/m², against a bar of 0.45 and 1.44 for predicting no change", "least_change_taken_as_resolved": "1.45 J/m²"}, "contact potential": {"bar": "missed, with an error in a change of 0.41 eV, against a bar of 0.30 and 0.82 for predicting no change", "least_change_taken_as_resolved": "0.45 eV"}}}, "warnings": ["Nothing tests how far the two crystals would react in time, or whether this interface could be grown. Other faces, endings or oxygen contents can give very different values."], "substrate": {"formula": "PaAs2", "space_group": "P4/nmm", "lattice_lengths_A": [3.998, 3.998, 8.139], "face": "(001)", "cells_in_the_ending": 1, "outer_planes_before_relaxing": "As, Pa at 0.7 Å, As₂ at 2.9 Å", "on_the_relaxed_bare_face": "each element's outermost atom lies at a depth of 0.0 Å for As and 0.8 Å for Pa", "bare_work_function_eV": 4.59}, "film": {"formula": "Al", "space_group": "Fm-3m", "lattice_lengths_A": [3.978, 3.978, 3.978], "face": "(100)", "cells_in_the_ending": 1, "outer_planes_before_relaxing": "Al, Al at 2.0 Å", "note": "The lattice lengths are the unstrained crystal's, and the bare levels the strained film's.", "bare_work_function_eV": 4.29}, "fit": "2 cells of Al(100) on 1 of PaAs₂(001), with [010] along [100], in 16.0 Å² and 24 atoms; the film is strained by +0.5% and +0.5% in the plane and −0.5% along its normal", "values": {"work_of_separation_J_per_m2": 1.4, "shortest_distance_across_A": 2.66, "contact_potential_eV": -0.3}, "standard_errors": {}, "definitions": {"work_of_separation_J_per_m2": "The energy to part the interface into two relaxed slabs, with the film still strained.", "shortest_distance_across_A": "The shortest distance between an atom of the substrate and one of the film.", "contact_potential_eV": "The film's work function less the substrate's, on the bare faces that join."}, "search": ["the learned potential PET-MAD, with D3's dispersion, relaxed 32 placings, and has a work of separation of 1.61 J/m² for this one", "PaAs₂ ends, before relaxing and in one cell of its face, in As, Pa at 0.7 Å, As₂ at 2.9 Å"], "other_endings": [], "bonding": "shortest distance across 2.66 Å (Al–As, the film's atom first); contacts within 1.17 times their covalent radii and 0.7 Å of both atoms' shortest: Al–As 12.5 per nm² at 2.66 Å, Al–Pa 12.5 per nm² at 3.28–3.29 Å", "structure": {"cell_A": [[3.998, 0.0, 0.0], [0.0, 3.998, 0.0], [0.0, 0.0, 40.32]], "symbols": "As Pa As As Pa As As Pa As As Pa As Al Al Al Al Al Al Al Al Al Al Al Al", "substrate_atoms": 12, "positions_from_the_learned_potential_A": [[1.99, 0.0, 7.05], [3.99, 2.0, 7.8], [0.0, 3.99, 10.04], [1.99, 1.99, 10.04], [2.0, 0.0, 12.31], [0.0, 2.0, 12.98], [2.0, 0.0, 15.24], [0.0, 2.0, 15.91], [0.01, 3.98, 18.17], [2.0, 1.98, 18.17], [2.01, 3.99, 20.39], [0.02, 1.98, 21.14], [3.21, 2.78, 33.27], [3.21, 0.79, 31.25], [3.21, 2.79, 29.25], [3.21, 0.79, 27.25], [3.22, 2.78, 25.28], [3.18, 0.75, 23.33], [1.21, 0.79, 33.27], [1.21, 2.79, 31.25], [1.21, 0.79, 29.25], [1.21, 2.79, 27.25], [1.19, 0.81, 25.28], [1.24, 2.81, 23.33]], "relaxed_positions_A": [[1.99, 0.0, 7.05], [3.99, 2.0, 7.8], [0.0, 3.99, 10.04], [1.99, 1.99, 10.04], [2.0, 0.0, 12.31], [0.0, 2.0, 12.98], [2.0, 0.0, 15.24], [0.0, 2.0, 15.91], [-0.0, 4.0, 18.18], [2.0, 2.0, 18.18], [1.99, 4.01, 20.41], [-0.01, 2.01, 21.17], [3.22, 2.77, 33.42], [3.22, 0.77, 31.4], [3.22, 2.77, 29.4], [3.22, 0.77, 27.32], [3.22, 2.77, 25.33], [3.19, 0.75, 23.38], [1.23, 0.77, 33.42], [1.22, 2.77, 31.4], [1.22, 0.77, 29.4], [1.22, 2.78, 27.32], [1.21, 0.78, 25.34], [1.25, 2.8, 23.38]], "largest_force_eV_per_A": 0.047}, "run_times": ["structure search with the learned potential PET-MAD and D3 (24 atoms): 58 s on 16 vCPUs (AMD EPYC).", "r²SCAN+rVV10 relaxation of a slab in our DFT code, 2 runs (12 to 24 atoms): 57 to 107 s each on 16 vCPUs (Intel Xeon).", "r²SCAN+rVV10 single point of a slab in our DFT code, 2 runs (12 to 24 atoms): 54 s each on 16 vCPUs (AMD EPYC, Intel Xeon).", "r²SCAN+rVV10 relaxation of a slab in our DFT code (12 atoms): 25 s on 16 vCPUs (Intel Xeon).", "r²SCAN+rVV10 single point of a slab in our DFT code (12 atoms): 4 s on 16 vCPUs (AMD EPYC)."]}